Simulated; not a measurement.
{"formula": "Mg(NH3)2Cl2", "space_group": "Imma", "property": "phonon spectrum", "method": {"name": "harmonic phonons by finite displacements in r²SCAN+rVV10", "program": "The DFT code for the forces and phonopy 4.13 for the interpolation, with our own scripts for the force constants and sums", "known_error": "In our tests of r²SCAN on insulators without moments, the highest optical frequency at Γ, without any longitudinal shift, was typically 1.3% from the measured one (91 crystals) and the entropy at 298 K 1.2% (62), with nine in ten within about 6 and 4%, but one soft polar mode was 30% too low."}, "notes": ["The force constants are from frozen waves at 5 distinct wavevectors, on a superlattice that is at least 13 Å across.", "The LO–TO splitting is from Born charges and ε∞ found by perturbation theory with r²SCAN.", "The optical frequencies at Γ are without the shift of the longitudinal modes.", "The sums over the modes are given whether or not the crystal survives to each temperature, and leave out anharmonicity and thermal expansion.", "An instability between the calculated wavevectors could be missed, as could a weak one to a uniform strain.", "The Debye temperature is that of a Debye spectrum with the same mean frequency, and can lie far from the usual one, which rests on the sound waves.", "The dispersion's lines are in the reciprocal axes of the conventional cell, and run from Γ up to the wave that doubles the primitive cell. A point with * is interpolated, which is least sure for the lowest branches, and can make a real mode imaginary. At ζ = 0 the longitudinal modes have their shift for that direction.", "Wavevectors q are in the reciprocal axes of the conventional cell.", "The remaining notes are on the crystal's structure and ground state.", "The gap in r²SCAN+rVV10 is typically 20 to 30% too narrow, by our tests."], "caution": "Some of these results are doubtful; see the notes after them.", "values": {"has_imaginary_modes": null, "highest_frequency_cm-1": 3529, "optical_frequencies_at_gamma_cm-1": [72, 74, 74, 95, 104, 113, 130, 135, 141, 143, 150, 154, 167, 177, 180, 181, 185, 188, 193, 195, 204, 223, 232, 239, 239, 251, 258, 337, 347, 467, 473, 496, 520, 544, 555, 584, 605, 620, 623, 1246, 1248, 1279, 1304, 1610, 1624, 1633, 1646, 1647, 1653, 1684, 1702, 3402, 3404, 3406, 3410, 3483, 3484, 3488, 3489, 3514, 3515, 3516, 3520], "highest_longitudinal_frequency_at_gamma_cm-1": 3529, "frequencies_at_zone_boundary_cm-1": {"q = (0, 1/2, 1/2)": [42, 53, 94, 96, 99, 102, 104, 104, 120, 126, 136, 140, 142, 154, 161, 164, 171, 171, 176, 177, 181, 192, 205, 218, 219, 229, 237, 241, 260, 274, 331, 336, 466, 477, 504, 511, 565, 566, 582, 587, 600, 630, 1240, 1266, 1285, 1302, 1617, 1617, 1630, 1631, 1643, 1655, 1689, 1697, 3404, 3406, 3407, 3410, 3483, 3484, 3487, 3490, 3514, 3515, 3516, 3524], "q = (1/2, 0, 1/2)": [64, 64, 71, 82, 97, 101, 119, 122, 124, 142, 143, 146, 155, 156, 163, 165, 168, 180, 182, 192, 195, 200, 202, 207, 207, 215, 238, 240, 259, 259, 337, 338, 466, 467, 525, 526, 554, 556, 572, 594, 603, 614, 1246, 1252, 1288, 1298, 1613, 1615, 1632, 1636, 1664, 1669, 1673, 1676, 3404, 3405, 3409, 3409, 3484, 3484, 3488, 3491, 3514, 3514, 3519, 3519], "q = (0, 0, 1)": [65, 91, 91, 100, 101, 104, 114, 128, 133, 133, 134, 137, 138, 150, 163, 165, 165, 167, 169, 173, 174, 185, 214, 214, 218, 225, 229, 237, 275, 292, 334, 335, 461, 478, 495, 519, 542, 548, 568, 581, 598, 637, 1234, 1266, 1284, 1311, 1613, 1613, 1618, 1632, 1633, 1658, 1692, 1693, 3403, 3407, 3411, 3412, 3484, 3485, 3487, 3488, 3514, 3515, 3516, 3520], "q = (1/2, 1/2, 0)": [73, 73, 82, 82, 100, 100, 104, 104, 134, 134, 144, 144, 154, 154, 165, 165, 174, 174, 193, 193, 197, 197, 203, 203, 215, 215, 234, 234, 259, 259, 333, 333, 470, 470, 540, 540, 564, 564, 571, 571, 601, 601, 1254, 1254, 1292, 1292, 1613, 1613, 1633, 1633, 1664, 1664, 1678, 1678, 3405, 3405, 3408, 3408, 3484, 3484, 3489, 3489, 3514, 3514, 3518, 3518]}, "dispersion_cm-1": {"(ζ, 0, 0)": {"ζ = 0": [0, 0, 0, 72, 74, 74, 95, 104, 113, 134, 135, 141, 143, 151, 155, 167, 177, 180, 181, 185, 188, 193, 195, 204, 232, 239, 239, 251, 258, 294, 337, 347, 467, 473, 496, 544, 555, 569, 584, 605, 620, 623, 1246, 1248, 1279, 1304, 1610, 1624, 1633, 1646, 1653, 1653, 1684, 1702, 3402, 3404, 3406, 3410, 3483, 3484, 3488, 3495, 3514, 3515, 3516, 3520], "ζ = 1/2*": [53, 64, 91, 96, 98, 99, 104, 114, 119, 133, 136, 140, 155, 156, 167, 167, 170, 171, 186, 192, 198, 200, 202, 204, 212, 220, 230, 239, 245, 290, 335, 340, 465, 468, 525, 531, 540, 575, 581, 582, 596, 619, 1241, 1257, 1293, 1294, 1609, 1619, 1623, 1644, 1659, 1668, 1675, 1679, 3404, 3405, 3408, 3410, 3484, 3484, 3488, 3492, 3514, 3514, 3517, 3517], "ζ = 1": [65, 91, 91, 100, 101, 104, 114, 128, 133, 133, 134, 137, 138, 150, 163, 165, 165, 167, 169, 173, 174, 185, 214, 214, 218, 225, 229, 237, 275, 292, 334, 335, 461, 478, 495, 519, 542, 548, 568, 581, 598, 637, 1234, 1266, 1284, 1311, 1613, 1613, 1618, 1632, 1633, 1658, 1692, 1693, 3403, 3407, 3411, 3412, 3484, 3485, 3487, 3488, 3514, 3515, 3516, 3520]}, "(0, ζ, 0)": {"ζ = 0": [0, 0, 0, 72, 74, 74, 95, 104, 113, 130, 135, 141, 143, 150, 154, 167, 177, 181, 185, 188, 193, 195, 204, 216, 223, 232, 239, 239, 251, 258, 337, 347, 467, 483, 496, 520, 544, 555, 584, 605, 620, 623, 1246, 1279, 1289, 1304, 1610, 1624, 1633, 1646, 1647, 1653, 1685, 1702, 3404, 3406, 3406, 3410, 3483, 3484, 3488, 3489, 3514, 3515, 3516, 3520], "ζ = 1/2*": [45, 63, 79, 82, 87, 91, 107, 116, 118, 130, 140, 140, 141, 150, 159, 167, 169, 177, 180, 183, 190, 193, 205, 210, 222, 232, 232, 240, 259, 271, 330, 337, 466, 483, 504, 513, 555, 564, 578, 595, 602, 620, 1239, 1278, 1281, 1309, 1610, 1620, 1632, 1633, 1638, 1657, 1688, 1699, 3403, 3406, 3410, 3410, 3484, 3484, 3487, 3489, 3514, 3515, 3516, 3521], "ζ = 1": [65, 91, 91, 100, 101, 104, 114, 128, 133, 133, 134, 137, 138, 150, 163, 165, 165, 167, 169, 173, 174, 185, 214, 214, 218, 225, 229, 237, 275, 292, 334, 335, 461, 478, 495, 519, 542, 548, 568, 581, 598, 637, 1234, 1266, 1284, 1311, 1613, 1613, 1618, 1632, 1633, 1658, 1692, 1693, 3403, 3407, 3411, 3412, 3484, 3485, 3487, 3488, 3514, 3515, 3516, 3520]}, "(0, 0, ζ)": {"ζ = 0": [0, 0, 0, 72, 74, 74, 95, 104, 113, 130, 135, 141, 143, 150, 154, 167, 177, 180, 181, 185, 188, 195, 198, 204, 223, 232, 239, 239, 258, 301, 337, 347, 467, 473, 496, 520, 544, 555, 584, 605, 623, 653, 1246, 1248, 1280, 1304, 1610, 1624, 1633, 1647, 1652, 1653, 1684, 1702, 3402, 3404, 3406, 3411, 3483, 3484, 3488, 3489, 3514, 3515, 3516, 3529], "ζ = 1/2*": [51, 60, 79, 83, 96, 98, 103, 117, 119, 126, 129, 132, 142, 156, 165, 167, 168, 170, 173, 175, 182, 190, 201, 218, 220, 230, 233, 244, 263, 291, 336, 341, 464, 473, 495, 518, 550, 557, 575, 585, 610, 645, 1241, 1256, 1281, 1307, 1614, 1619, 1631, 1632, 1643, 1656, 1688, 1697, 3402, 3407, 3408, 3411, 3483, 3485, 3487, 3489, 3514, 3515, 3516, 3525], "ζ = 1": [65, 91, 91, 100, 101, 104, 114, 128, 133, 133, 134, 137, 138, 150, 163, 165, 165, 167, 169, 173, 174, 185, 214, 214, 218, 225, 229, 237, 275, 292, 334, 335, 461, 478, 495, 519, 542, 548, 568, 581, 598, 637, 1234, 1266, 1284, 1311, 1613, 1613, 1618, 1632, 1633, 1658, 1692, 1693, 3403, 3407, 3411, 3412, 3484, 3485, 3487, 3488, 3514, 3515, 3516, 3520]}}, "density_of_states": {"bin_width_cm-1": 200, "percent_of_modes": [34, 15, 13, 2, 0, 0, 6, 0, 12, 0, 0, 0, 0, 0, 0, 0, 0, 18]}, "mean_frequency_cm-1": 1074, "mean_frequency_by_element_cm-1": {"Mg": 255, "N": 544, "H": 1694, "Cl": 153}, "debye_temperature_of_the_mean_frequency_K": 2060, "widest_gap_cm-1": 1700, "branch_groups": [{"branches": 30, "range_cm-1": [0, 301], "kinetic_energy_percent": {"Cl": 40, "N": 23, "H": 22, "Mg": 15}}, {"branches": 2, "range_cm-1": [330, 347], "kinetic_energy_percent": {"N": 79, "H": 17}}, {"branches": 2, "range_cm-1": [461, 483], "kinetic_energy_percent": {"Mg": 54, "N": 35, "H": 10}}, {"branches": 8, "range_cm-1": [495, 653], "kinetic_energy_percent": {"H": 83, "N": 14}}, {"branches": 4, "range_cm-1": [1234, 1311], "kinetic_energy_percent": {"H": 85, "N": 15}}, {"branches": 8, "range_cm-1": [1609, 1702], "kinetic_energy_percent": {"H": 95}}, {"branches": 4, "range_cm-1": [3402, 3412], "kinetic_energy_percent": {"H": 98}}, {"branches": 4, "range_cm-1": [3483, 3495], "kinetic_energy_percent": {"H": 92}}, {"branches": 4, "range_cm-1": [3514, 3529], "kinetic_energy_percent": {"H": 92}}], "zero_point_energy_meV_per_atom": 199.7, "vibrational_free_energy_meV_per_atom": {"50 K": 200, "100 K": 198, "200 K": 189, "298 K": 174, "600 K": 103, "1000 K": -32}, "vibrational_entropy_J_per_K_mol_atoms": {"50 K": 1.4, "100 K": 5.1, "200 K": 11.9, "298 K": 17.0, "600 K": 27.7, "1000 K": 37.0}, "isochoric_heat_capacity_J_per_K_mol_atoms": {"50 K": 3.2, "100 K": 7.6, "200 K": 11.7, "298 K": 13.7, "600 K": 16.9, "1000 K": 19.5}, "isochoric_specific_heat_at_298_K_J_per_g_K": 1.17, "mean_on_site_force_constant_N_per_m": {"Mg": 122, "N": 810, "H": 271, "Cl": 58}, "rms_displacement_along_one_axis_at_298_K_Å": null, "rms_displacement_along_one_axis_at_0_K_Å": null, "rms_displacement_by_axis_at_298_K_Å": null}, "structure": {"cell": {"a": 7.427, "b": 8.054, "c": 8.089}, "sites": [["Mg", "4e", 0, 0.25, 0.2452], ["N", "8h", 0, 0.0158, 0.7642], ["H", "8h", 0, 0.0728, 0.6518], ["H", "16j", 0.1083, 0.0618, 0.8267], ["Cl", "8i", 0.2423, 0.25, 0.4657]], "relaxed_in": "r²SCAN+rVV10", "starting_structure": "a calculated one from the Materials Project"}, "ground_state": {"method": "r²SCAN+rVV10", "program": "dft", "energy_above_hull_meV_per_atom": 0, "magnetic_order": "none"}, "notes_on_the_results": {"notes": ["The zone's boundary is listed only where a wave doubles the cell. The softest mode there has 57% of its kinetic energy on Cl, 20% on Mg and 19% on N.", "A mode at Γ or on the zone's boundary is too soft, beside the calculation's noise, to be sure of its frequency or that it's real, so the displacements are unsettled and may be far off, and the sums at 50 to 200 K are less sure than the rest.", "The remaining notes are on the crystal's structure and ground state.", "Learned potentials relaxed some other structures of this formula and put them higher, and DFT didn't calculate them, so one may still be lower."]}, "run_times": {"this_property": ["r²SCAN+rVV10 single point (22 atoms, 4×4×4 k-mesh): 11 s on 4 vCPUs (AMD EPYC).", "r²SCAN+rVV10 single point, 84 runs: from 6 s (22 atoms, 4×4×4 k-mesh) to 21 s (44 atoms, 32 k-points) on 16 vCPUs, summing to 17 min.", "r²SCAN DFPT permittivity and Born charges with their ground state (22 atoms, 45 k-points, further k-points of its own for the field's response): 10 s on 16 vCPUs (AMD EPYC).", "phonopy, phonon spectrum and thermal properties from given force constants (22 atoms): 13 s on 4 vCPUs (AMD EPYC).", "phonopy, phonon density of states from given force constants (22 atoms): 7 s on 4 vCPUs (AMD EPYC).", "phonopy, phonon dispersion from given force constants (22 atoms): 2 s on 4 vCPUs (AMD EPYC).", "Together these used 4.7 vCPU-hours."]}}